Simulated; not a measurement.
{"formula": "Cs2CaP4O12", "space_group": "I-4", "property": "relaxed structure and formation energy", "method": {"name": "r²SCAN", "program": "dft", "known_error": "On oxides and halides in our tests, it missed measured formation enthalpies by 0.07 eV per atom and volumes by 1% on average. Its competing phases and elements may have used any of our builds. Put on one zero, their energies agreed within 0.13 meV per atom in nine of ten, but about one magnetic run in fifty ended in another state."}, "notes": ["The hull is built from a list of measured and predicted phases of these elements, in the same method. Most of those were relaxed by a learned potential and then loosely by DFT, which in a few left the potential's cell as it was.", "A label such as O1 counts that element's sites, in the structure's order.", "The formation energy is relative to bcc Cs, fcc Ca, black P (measured enthalpies usually start from red P or else from white P, which lies higher) and O₂ molecules.", "Our list of phases has no other structure of this formula, so none was compared.", "The gap in r²SCAN is typically 20 to 30% too narrow, by our tests."], "values": {"formation_energy_eV_per_atom": -2.56, "energy_above_hull_meV_per_atom": 34, "cohesive_energy_eV_per_atom": 5.25, "band_gap_eV": 6.44, "gap_is_direct": false, "least_direct_gap_eV": 6.49, "density_g_per_cm3": 3.33, "volume_Å3_per_atom": 16.29, "magnetic_order": "none", "dimensions_of_bonding": 3, "is_polar": false, "nearest_neighbours_Å": {"P–O": 1.48, "Ca–O": 2.5, "Cs–O": 2.94}, "neighbours": {"Cs": "10 O (8 at 2.94 to 3.11 and 2 at 3.58 Å) and 1 Cs at 3.57 Å [2 more O at 4.18 Å]", "Ca": "8 O (4 at 2.50 and 4 at 2.68 Å) [CaO₈ triangular dodecahedron]", "P": "4 O (1 at 1.48, 1 at 1.49 and 2 at 1.62 Å)", "O1": "2 P at 1.62 Å (127° apart) and 1 Cs at 3.04 Å", "O2": "1 P at 1.48 Å, 1 Ca at 2.68 Å and 2 Cs at 2.94 and 3.58 Å", "O3": "1 P at 1.49 Å, 1 Ca at 2.50 Å and 2 Cs at 3.10 and 3.11 Å"}, "shortest_distances_of_other_pairs_Å": {"Cs–P": 3.71, "Cs–Ca": 3.95}, "lowest_mixture_of_other_formulas": [{"formula": "CsCaP3O9", "space_group": "Pnma", "share_of_atoms": 0.737, "formation_energy_eV_per_atom": -2.645, "structure_is_from": "the Materials Project"}, {"formula": "CsPO3", "space_group": "P2_1/c", "share_of_atoms": 0.263, "formation_energy_eV_per_atom": -2.452, "structure_is_from": "the Materials Project"}], "energy_above_that_mixture_meV_per_atom": 34}, "structure": {"cell": {"a": 7.747, "c": 10.318}, "sites": [["Cs", "4e", 0, 0, 0.1731], ["Ca", "2c", 0, 0.5, 0.25], ["P", "8g", 0.1643, 0.2024, 0.5247], ["O", "8g", 0.0362, 0.8145, 0.569], ["O", "8g", 0.1413, 0.6837, 0.057], ["O", "8g", 0.1759, 0.7319, 0.3552]], "relaxed_in": "r²SCAN", "before_relaxation": {"source": "a guess, made by putting other elements into a known structure and scaling its cell", "space_group": "I-4", "cell": {"a": 7.744, "c": 10.506}, "sites": [["Cs", "4e", 0, 0, 0.1724], ["Ca", "2c", 0, 0.5, 0.25], ["P", "8g", 0.1566, 0.215, 0.5313], ["O", "8g", 0.0505, 0.8093, 0.5653], ["O", "8g", 0.1219, 0.6849, 0.0452], ["O", "8g", 0.1872, 0.7497, 0.3432]]}}, "notes_on_the_results": {"notes": ["DFT reaches this structure both by itself and after a learned potential has taken the relaxation's first steps. No distortion of lower symmetry was looked for, except any that an order of spins or orbitals brings, so the crystal may be unstable against one.", "Through its 8 O, Ca shares corners with 8 P. Through its 4 O, P shares corners with 2 Ca and 2 P (P–O–P 127°). That count leaves out Cs.", "No moments survive from a start with parallel spins.", "The band gap is indirect, from the zone-boundary point k = (0.5, 0, 0.5) to Γ. The least direct gap lies at Γ. Here k is in the reciprocal axes of the conventional cell."]}, "run_times": {"relaxation_and_ground_state": ["The learned potential PET-MAD, first guess at the structure, which DFT may not use (19 atoms): 19 s on 4 vCPUs (Intel Xeon).", "r²SCAN single point, 3 runs (19 atoms): from 21 s (3×3×3 k-mesh, spin-polarised) to 42 s (5×5×5 k-mesh) on 4 vCPUs (Intel Xeon), summing to 86 s.", "r²SCAN relaxation, 2 runs (19 atoms, 3×3×3 k-mesh): 24 s (6 steps) and 27 s (7 steps) on 4 vCPUs (Intel Xeon).", "r²SCAN single point with band energies (19 atoms, 3×3×3 k-mesh, bands at 45 k-points): 10 s on 16 vCPUs (Intel Xeon).", "r²SCAN single point with band energies (19 atoms, 3×3×3 k-mesh, bands at 25 k-points): 35 s on 4 vCPUs (Intel Xeon).", "Together these used 15 vCPU-minutes."]}}